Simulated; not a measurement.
{"formula": "GdRh2In", "space_group": "P4/mmm", "property": "optical response and colour of a metal", "method": {"name": "r²SCAN", "program": "dft", "known_error": "In our tests on 21 metals, its reflectance near 633 nm missed the measured one by 4 percentage points in the median, but by 19 to 28 in copper, TiN and AuAl₂, and in an earlier test by 38 in VN."}, "notes": ["The spectrum is that of independent particles, without local fields or spin–orbit coupling. The free electrons' damping isn't calculated, but taken as 0.1 eV. The transitions between bands are smeared by 0.1 eV, and their lifetimes, which would smooth peaks and dips, are left out.", "A reflectance is a flat surface's at normal incidence, and the colour is that of its mirror reflection in daylight. They and ε are means over polarisations. The film is free-standing and has that mean ε, and the sunlight is AM1.5G. The sphere is far smaller than the wavelength, and a value for a range is a mean over photon energy. The dip is the lowest clear local minimum from 390 to 750 nm, and its place is only rough.", "These are the figures of the magnetic order that is given, and can change much with that order. The plasma energy and colour can be far off if the moments are false. r²SCAN misplaces the f levels of Gd, so the transitions from or to them are unreliable.", "The lowest plasmon is taken as the first energy at which ε₁ rises through zero with an ε₂ under 2, or under 5 if that zero is sharp. The strongest peak of energy loss can lie far higher. Over 8 eV ε₁ often grazes zero, so the plasmon can be many eV wide, and another zero could have counted. Its energy hasn't been tested against measurement.", "The remaining notes are on the crystal's structure and ground state.", "r²SCAN can choose the wrong magnetic order in a metal."], "caution": "The crystal's structure or ground state is in some doubt; see the notes after the results.", "values": {"unscreened_plasma_energy_of_free_electrons_eV": 2.79, "least_unscreened_plasma_energy_over_polarisations_eV": 2.63, "polarisation_of_plasmon_and_onset": "along c", "lowest_plasmon_eV": 12.59, "interband_onset_eV": 0.39, "reflectance_percent": {"450 nm": 45, "550 nm": 55, "633 nm": 57, "650 nm": 57}, "permittivity_at_633_nm": {"ε1": -0.02, "ε2": 24}, "dip_in_reflectance": {"wavelength_nm": 390, "reflectance_percent": 38}, "interband_ε2": {"0.5 eV": 17, "0.75 eV": 30, "1 eV": 41, "1.25 eV": 46, "1.5 eV": 30, "2 eV": 23, "3 eV": 10, "5 eV": 9.0}, "plasmonic_quality_−ε1/ε2_at_633_nm": 0.0, "colour_CIELAB": {"L*": 79, "a*": -2, "b*": 10, "C*": 10}, "sunlight_absorbed_by_an_opaque_piece_percent": 44, "daylight_through_a_10_nm_film_percent": 23, "width_of_hyperbolic_range_eV": 0.0, "absorption_of_a_small_sphere_in_water_um2_per_um3": {"400 to 700 nm": 16, "700 to 1350 nm": 3.8}, "mean_interband_ε2_from_800_to_2500_nm": 35}, "structure": {"cell": {"a": 4.517, "c": 3.553}, "sites": [["Gd", "1a", 0, 0, 0], ["Rh", "2e", 0, 0.5, 0.5], ["In", "1c", 0.5, 0.5, 0]], "relaxed_in": "r²SCAN", "starting_structure": "a calculated one from the Open Quantum Materials Database"}, "ground_state": {"method": "r²SCAN", "program": "dft", "energy_above_hull_meV_per_atom": 0, "magnetic_order": "ferromagnetic", "kind_of_order_is_decided_in_this_method": false}, "notes_on_the_results": {"notes": ["The free electrons' plasma energy is 2.79 eV (2.6 across c and 3.1 along c). The plasmon is given for light polarised along c, where the crystal conducts best. That polarisation's ε₁ first rises through zero at 0.47 eV, but with an ε₂ of 10 that is too damped to count as a plasmon. The lowest zero that is sharp, or has little loss, is the plasmon at 12.59 eV.", "Up to 8 eV, the mean ε₂ of the transitions between bands has local peaks of 47 at 1.2 eV and 17 at 3.9 eV. For light polarised along c, the ε₂ of the transitions between bands first reaches 1 at 0.39 eV. A clear window, in which it stays under 1 just above the plasmon, is looked for only where the plasmon lies under 5 eV.", "At 633 nm, by axis, ε is −1.9 + 23i across c and 3.7 + 24i along c. Depending on the polarisation, it reflects 58% across c and 54% along c, a contrast of 3 points by the unrounded values.", "Between 0.5 and 5 eV, a small sphere of it in water absorbs with its most prominent peak at 2.88 eV, where its cross-section for each volume is 24 μm² per μm³ and ε is 1.8 + 9.4i for the polarisation that absorbs most. By 5 eV that cross-section has risen further, to 58. The sphere's plasmon needs ε₁ near −3.5 and a small ε₂.", "From 1.83 eV to 2.59 eV, ε₁ is negative for one polarisation and positive for another, and that is the widest of several such stretches. But to count as hyperbolic it has to be larger in size than ε₂ in both, and no such range is 0.05 eV wide. Within that stretch it comes nearest at 2.08 eV, where ε is −3.1 + 21i across c and 3.4 + 24i along c.", "The remaining notes are on the crystal's structure and ground state.", "The magnetic order is undecided, since the lowest states are too close to rank with confidence."]}, "run_times": {"this_property": ["r²SCAN single point with independent-particle optics (4 atoms, 3,072 k-points, 768-point k-mesh for the optics, 83 bands, k·p interpolation between the k-points, spin-polarised): 2.2 min on 4 vCPUs (Intel Xeon)."]}}